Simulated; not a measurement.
{"step": "CHCHCH* → CHCHC* + H*", "face": "NiAl(100)", "about": "Part of a network of reactions for the thermal atomic layer deposition of NiAl on itself. The slab was cut from the crystal at rev-vdW-DF2's lattice (a = 2.881 Å), and is 8.6 Å thick, with its lowest 57% of atoms held and Al outermost. In rev-vdW-DF2 its surface energy is 26% above that of the lowest face that was tried, (110), at chemical potentials midway between those of the film's equilibria with its two neighbouring solids. In rev-vdW-DF2's tests of this slab with Cl, CO and an adatom, a finer k-mesh than the energies' moved an energy of adsorption by up to 0.02 eV (1.4%), a wider cell (where the site was the same) by 0.007 eV (0.4%), and more held layers by 0.03 eV (1.9%), where the percentages are of those energies' mean size.", "method": "Plane-wave PAW DFT in our DFT code. rev-vdW-DF2 made the structures and vibrations, from starts that learned potentials proposed, and r²SCAN+rVV10, optB88-vdW and RPBE are single points on those structures. optB88-vdW is close kin to rev-vdW-DF2, so their agreement shows little, and RPBE has no dispersion, so it binds large fragments too weakly. A star marks what is adsorbed. Each fragment is alone in its cell on a clean face, where a film that grows is crowded and rough. Energies are electronic, with no zero-point energy unless they say so. The slab is Al48Ni36, with its lowest 48 atoms held, in a cell of 1.00 nm² by 25 Å, with a dipole correction. Its k-mesh is 2×2 shifted for structures and 3×3 shifted for energies, which are extrapolated from a Gaussian smearing of 0.2 eV. Each energy had a search for lower electronic states. rev-vdW-DF2's also tested for a magnet, and the other methods have spin only where it found one. Wavenumbers are with the slab held still, so by the reduced mass the stretch of a bond to one of its atoms is too low, by up to about half where that atom is much the lighter. Reactants and products are each at their lowest found, and apart, from runs that aren't among those timed here. Atoms count as bonded within 1.22 times the sum of their covalent radii plus 0.1 Å, and hollows of different stacking aren't told apart.", "search": "The learned potential PET-MAD began 18 scans and 40 guesses with the bonds half made, and refined the lowest, which it also tried at 24 other places. Another learned potential climbed from 32 copies of the lowest tops. DFT tried 1 of the lowest paths, and a lower one may exist. Moves between sites and conformers are taken to be faster than the step. One calculator jumped between all these structures, which is the likely cause of any warning on its trajectory's energy.", "known_errors": ["Against 15 barriers of small molecules on Ru, Rh, Ir and NiAl, derived from measurements (three are those of functionals that match molecular beams, one of them RPBE), the mean absolute error was 0.41 eV (46% of the mean size) in rev-vdW-DF2, 0.50 (55%) in r²SCAN+rVV10, 0.35 (39%) in optB88-vdW and 0.16 (18%) in RPBE. On average rev-vdW-DF2 put the 7 from the gas 0.56 eV (77%) too low, the 5 splittings on the surface 0.29 eV (31%) too low and the 3 recombinations 0.28 eV (22%) too high. In rev-vdW-DF2, 29 differences between them of over 0.2 eV (0.87 on average) were 58% off, and 86% had the right sign. So rev-vdW-DF2 missed our pass mark (0.2 eV and 25%, with differences under 50% off and 85% right in sign). RPBE met it. Trends between faces are barely tested. No measured case had a halogen, a precursor or a large ligand, or was on Mo or a silicide.", "A random 162 steps were searched again on PET-MAD alone, about three times as hard and from another seed. In rev-vdW-DF2 its top was over 0.1 eV lower (about 14% of a typical barrier) in 24, and that much higher in 11. Only 10 of the lower ones were converged saddles that lead to the products, and those were at most 0.5 eV lower.", "As a test of the program alone, VASP made r²SCAN+rVV10 single points on the same structures for 1099 steps of smaller fragments without spin. Its barriers differed from our DFT code's by a mean 0.004 eV (0.6% of their mean size), and by at most 0.03."], "outcome": "The top is a saddle that was converged on DFT's forces, with a negative curvature along its mode. DFT relaxations from its two sides gave the structures before and after it. Those could stop at 0.05 eV/Å, so either may be a shelf and no true minimum.", "top_above_the_reactants_eV": {"rev-vdW-DF2": 2.05, "r²SCAN+rVV10": 2.21, "optB88-vdW": 2.07, "RPBE": 2.11, "range": "0.16 eV, 8% of their mean size (0.16 eV without RPBE)"}, "reaction_energy_eV": {"rev-vdW-DF2": 1.02, "r²SCAN+rVV10": 1.07, "optB88-vdW": 0.99, "RPBE": 1.14, "range": "0.15 eV, 14% of their mean size (0.08 eV without RPBE)", "signs": "agree"}, "rates": {"about": "By transition-state theory, at kT/h over the highest in free energy of the top and the two sides, with no tunnelling, diffusion or count of equivalent paths. Where two fragments meet, a constant is per site, and is to be multiplied by both coverages. The adsorbate's atoms vibrate harmonically on a rigid slab, with imaginary modes and those under 50 cm⁻¹ raised to that, which understates the entropy of what is loosely bound.", "°C": [200, 300, 400], "forward": {"rev-vdW-DF2_zero_point_change_to_the_top_eV": -0.22, "rev-vdW-DF2_prefactor_over_the_top_at_300_°C_per_s": "6.8e+12", "log10_rate_constant_per_s": {"rev-vdW-DF2": [-6.8, -3.3, -0.8], "r²SCAN+rVV10": [-8.5, -4.7, -2.0], "optB88-vdW": [-7.0, -3.5, -1.0], "RPBE": [-7.4, -3.8, -1.3], "range": [1.7, 1.4, 1.2], "range_without_RPBE": [1.7, 1.4, 1.2]}}, "backward": {"rev-vdW-DF2_zero_point_change_to_the_top_eV": -0.08, "rev-vdW-DF2_prefactor_over_the_top_at_300_°C_per_s": "5.1e+12", "log10_rate_constant_per_s": {"rev-vdW-DF2": [2.5, 4.3, 5.6], "r²SCAN+rVV10": [1.3, 3.3, 4.8], "optB88-vdW": [2.0, 3.9, 5.2], "RPBE": [3.1, 4.8, 6.0], "range": [1.8, 1.5, 1.2], "range_without_RPBE": [1.2, 1.0, 0.8]}}}, "in_rev-vdW-DF2": {"apart": {"CHCHCH*": "C to 2 Al (×2)", "CHCHC*": "C to 2 Al (×2)", "H*": "H to 1 Al"}, "along_the_path": {"before": {"eV_against_the_top_on_the_structures_mesh": -2.05, "parting_C1–H2_Å": 1.1, "bonded": "C to 2 Al (×2)"}, "top": {"eV_against_the_top_on_the_structures_mesh": 0.0, "parting_C1–H2_Å": 1.82, "bonded": "C to 2 Al (×2); H to 1 Al"}, "after": {"eV_against_the_top_on_the_structures_mesh": -0.94, "parting_C1–H2_Å": 3.72, "bonded": "C to 2 Al (×2); H to 1 Al"}}, "at_the_top": {"bonds_to_the_slab_Å": {"C1–Al(s)": [1.98, 1.99], "H2–Al(s)": [1.94], "C5–Al(s)": [2.05, 2.11]}, "own_bonds_Å": {"C1–C3": 1.39, "C3–H4": 1.1, "C3–C5": 1.44, "C5–H6": 1.1}, "bader_charge_e": -2.81, "bader_charges_e": {"C1": -1.25, "H2": -0.44, "C3": -0.05, "H4": 0.04, "C5": -1.12, "H6": 0.01}, "work_function_eV": {"clean": 4.22, "with_it": 4.14}, "largest_move_of_a_slab_atom_Å": 0.2, "wavenumbers_cm-1": "1243i 187 209 330 382 431 441 575 624 777 872 914 1022 1171 1175 1336 2927 2965", "structure_Å": "C1 0.00 0.00 1.38; H2 1.80 -0.22 1.42; C3 -0.81 0.87 2.11; H4 -0.41 1.29 3.05; C5 -2.09 1.34 1.67; H6 -2.66 1.90 2.43; Al(s) 0.95 0.98 -0.06; Al(s) -0.57 -1.30 0.00; Al(s) 3.22 -0.56 0.14; Al(s) -1.58 2.60 0.06; Al(s) -3.05 0.35 0.15"}}, "run_times": ["a search for a fragment's poses with the learned potential PET-MAD (90 atoms): 437 s on 16 vCPUs (AMD EPYC).", "a search for a step's saddles with the learned potential PET-MAD (90 atoms): 942 s on 16 vCPUs (AMD EPYC).", "rev-vdW-DF2 search for a saddle and its ends in our DFT code, with the learned potential PET-MAD choosing the steps (90 atoms): 1,970 s on 16 vCPUs (Intel Xeon).", "rev-vdW-DF2 relaxation of a slab in our DFT code (84 atoms): 53 s on 16 vCPUs (Intel Xeon).", "rev-vdW-DF2 single point on a slab in our DFT code, with a search for lower electronic states, 3 runs (84 to 90 atoms): 25 to 516 s each on 16 vCPUs (AMD EPYC, Intel Xeon).", "r²SCAN+rVV10 single point on a slab in our DFT code, with a search for lower electronic states, 2 runs (84 to 90 atoms): 169 to 214 s each on 16 vCPUs (Intel Xeon).", "optB88-vdW single point on a slab in our DFT code, with a search for lower electronic states, 2 runs (84 to 90 atoms): 37 to 110 s each on 16 vCPUs (AMD EPYC, Intel Xeon).", "RPBE single point on a slab in our DFT code, with a search for lower electronic states, 2 runs (84 to 90 atoms): 30 to 58 s each on 16 vCPUs (AMD EPYC, Intel Xeon).", "searches for saddles and their ends with a learned potential, and not DFT (90 atoms): 14 s on one shared H100.", "rev-vdW-DF2 force constants of an adsorbate by finite differences in our DFT code (90 atoms): 851 s on 16 vCPUs (Intel Xeon)."]}